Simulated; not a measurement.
{"formula": "Cd2ClF3", "space_group": "Cmcm", "property": "spin–orbit splittings at the band edges", "method": {"name": "r²SCAN with spin–orbit coupling", "program": "dft", "known_error": "In our tests on 11 semiconductors with no atom heavier than tellurium, r²SCAN's split-off energies were typically 5% under the measured ones (in Carrier and Wei, arXiv:cond-mat/0403409), while its gaps are usually too narrow, and its spin splittings have had only one test against measurement (Sakano et al., arXiv:1205.3005)."}, "notes": ["The bands, and so the gap, were made self-consistent with spin–orbit coupling, with no atom moved.", "The crystal has an inversion, which with time reversal keeps every level twofold, so no band's spins are split.", "Coordinates of k are in the reciprocal axes of the conventional cell.", "The remaining notes are on the crystal's structure and ground state.", "The gap of a halide in r²SCAN is typically 25 to 35% too narrow, by our tests."], "structure": {"cell": {"a": 7.176, "b": 8.204, "c": 7.032}, "sites": [["Cd", "4a", 0, 0, 0], ["Cd", "4c", 0, 0.4487, 0.25], ["Cl", "4c", 0, 0.7798, 0.25], ["F", "4c", 0, 0.1801, 0.25], ["F", "8e", 0.3113, 0, 0]], "relaxed_in": "r²SCAN", "starting_structure": "a calculated one, made by putting other elements into a structure from the Materials Project or the Crystallography Open Database and relaxing it with the learned potential PET-OMat"}, "values": {"r²SCAN_gap_without_the_coupling_eV": 3.32, "r²SCAN_gap_with_the_coupling_eV": 3.32, "valence_top_at": "zone-boundary point k = (0.5, 0.5, 0)", "conduction_bottom_at": "Γ", "valence_spin_splitting_meV": 0, "valence_spin_splitting_coefficient_α_eV_Å": 0, "conduction_spin_splitting_meV": 0, "conduction_spin_splitting_coefficient_α_eV_Å": 0}, "ground_state": {"method": "r²SCAN", "program": "dft", "energy_above_hull_meV_per_atom": 56, "magnetic_order": "none"}, "notes_on_the_results": {"notes": ["Without the coupling, neither edge is a threefold level that lies clear of the other bands, so no split-off energy is given."]}, "run_times": {"this_property": ["r²SCAN+SOC single point with band energies (12 atoms, 60 k-points, with a search for the band edges over many further k-points): 14 s on 16 vCPUs (Intel Xeon)."]}}